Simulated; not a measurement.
{"formula": "OsB2", "space_group": "Pmmn", "property": "the elastic constants, and the bulk, shear and Young's moduli", "method": {"name": "small strains, starting from the crystal as relaxed in vdW-DF3-opt2", "program": "VASP 6.6.1", "run_in": "vdW-DF3-opt2", "as_run": ["VASP strained the relaxed crystal, in vdW-DF3-opt2."], "in_general": "The cell is strained slightly along each independent direction, its atoms are relaxed, and the elastic constants are read from the stresses, in the ground state's own method and magnetic order. The moduli are Hill's means for a dense polycrystal at 0 K. They say how a perfect crystal gives at first, and nothing of when it yields or breaks. Our DFT code, VASP or ABINIT gives the forces and stresses, and our own scripts fit the constants to them. Outside our DFT code they also relax the atoms, and they correct VASP's stress for its cutoff."}, "notes": ["VASP strained the relaxed crystal, in vdW-DF3-opt2."], "structure": {"origin_choice": 2, "cell": {"a": 2.875, "b": 4.687, "c": 4.085}, "sites": [["Os", "2a", 0.25, 0.25, 0.1544], ["B", "4e", 0.25, 0.0564, 0.6385]], "relaxed_in": "vdW-DF3-opt2", "starting_structure": "a measured one from the Crystallography Open Database"}, "values": {"bulk_modulus_in_GPa": 318, "shear_modulus_in_GPa": 168, "Young's_modulus_in_GPa": 429}, "notes_on_the_results": {"notes": ["Elastic constants in GPa (atoms relaxed under strains of about 2%, x along a and y in the plane of a and b): C₁₁ = 550, C₁₂ = 179, C₁₃ = 127, C₂₂ = 574, C₂₃ = 190, C₃₃ = 765, C₄₄ = 195, C₅₅ = 73.3, C₆₆ = 192.", "A polycrystal, by Hill's mean: bulk modulus 318 GPa, shear modulus 168 GPa, Young's modulus 429 GPa, Poisson's ratio 0.27."]}, "run_times": {"this_calculation": ["The learned potential PET-OMat, finite-difference Hessian to precondition DFT's relaxation, 6 runs (6 atoms): 13 to 15 s each on 4 vCPUs (AMD EPYC), summing to 85 s.", "VASP, vdW-DF3-opt2 relaxation in a fixed cell for the elastic constants, 6 runs (6 atoms, 5,865 k-points): from 13 min to 20 min (both of those: 4 steps) on 16 vCPUs, summing to 99 min.", "Together these used 26 vCPU-hours."]}}